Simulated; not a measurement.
{"property": "XPS core-level shifts at a defect", "host": "hafnon, HfSiO₄", "formula": "HfSiO4", "space_group": "I4_1/amd", "defect": "an interstitial H next to an interstitial H", "symbol": "H_i–H_i(0)", "charge": 0, "series": ["Core-level shifts of the host's atoms around an interstitial guest next to an interstitial H in hafnon, HfSiO₄"], "method": "Every value is calculated by DFT, and not measured, in the plane-wave PAW program VASP 6.6.1. The cell has 180 sites, on a lattice from r²SCAN in our DFT code, with one mean-value k-point, a cutoff of 410 eV and the PAW files H, Hf_sv_GW, O and Si_GW. The start is the lowest state of this charge in an earlier search of many sites, shapes and spins, in r²SCAN and HSE06. Its relaxation is in the meta-GGA r²SCAN, as a closed shell. That state's bonds, charges and core levels are used to choose at most three atoms, within 5.5 Å of the defect. On that structure, r²SCAN, the screened hybrid HSE06 and the GGA PBEsol give each one's binding energy as the difference of two total energies (ΔSCF), without and with a whole core hole. Its electron leaves the cell, the valence electrons relax, and the atoms and the other core electrons are held. The hole has no spin, and there is no spin–orbit coupling. Such an energy holds a constant of the PAW file, so only its shift is given, from a reference in the same supercell. Our own code aligns each cell with the perfect one by its far atoms' core levels, and takes out the potential of a charged defect's images, as Kumagai and Oba's point charges (Phys. Rev. B 89, 195205) in the crystal's calculated static permittivity. Bader charges are from critic2, with the smooth valence density summed in the whole density's basins, so they can differ from all-electron ones. The warm-ups start from neutral atoms' density, which in a charged cell draws a harmless warning from VASP's mixer (BRMIX).", "definitions": "A positive shift is to a higher binding energy. It's that between two peaks of one sample, with one Fermi level, in the limit of few defects. A defect that moves the Fermi level also moves all the peaks together, which isn't counted. A charged defect's own potential is counted, with no screening by free carriers or by a nearby defect of the other sign. The initial-state part is from the Kohn–Sham core level in the ground state, and the screening part is the rest, which is negative where the electrons screen the hole better than at the reference. The final state is the one that an SCF with a closed shell reached, and there are no satellites, widths or intensities. Few atoms lie beside a dilute defect, so a shift doesn't show that its peak could be seen. A small v is a vacancy.", "lab_check": "This method missed its lab check, whose mark was a mean miss of 25%. On 36 shifts of a host's atom with one or two known bonds changed, r²SCAN's mean miss was 0.63 eV, or 56% of the measured shifts' mean size (59% in HSE06 and 52% in PBEsol). Of the 34 that were measured at 0.3 eV or more, it gave 33 the right sign and 1 almost no shift, but it gave the smaller shift of Si–H in silicon the wrong sign. All are lines of O, C, Si, Ge or As, so no metal's line was checked, and none was measured at a lone defect in a bulk crystal. They are of the same bond at a surface, at an interface or in a film, where its strain, screening and charge differ. Our shift was too large in 13 of the 14 where our defect was charged (mostly O–H), and too small in 15 of the 22 where it was neutral. On 6 shifts between two forms of a guest, mostly in heavily doped or implanted samples, r²SCAN's mean miss was 2.55 eV (89%), with every sign right. Most of that miss is from two shifts in SiO₂ between forms of opposite charge, which it made about 2.5 times too large.", "known_error": "In our tests in r²SCAN, a cell about twice as large moved 35 shifts at 16 charged defects by a mean 0.02 eV (1.5% of their mean size) and at most 0.08, and 12 shifts at 6 neutral ones by a mean 0.04 eV (6%) and at most 0.15, at a deep defect in silicon. A cutoff of 600 eV with harder PAW files for the light elements moved 20 shifts by a mean 0.01 eV (0.7%). Like atoms' core levels in the perfect cells differ by up to 0.04 eV, and mostly by under 0.01, so a shift of under 0.1 eV means little. Searching 61 defects again, with three times the random moves, found a lower state at 7 of their 183 stable charges (4%).", "notes": ["H has no core level.", "In our tests on a few gas molecules, this PAW file for Hf, with its frozen core, made Hf 4f shifts from the HfO₂ molecule's line about 0.3 eV (19%) larger than all-electron ΔSCF's in PySCF."], "lines": [{"line": "Hf 4f", "atom": "Hf8", "which": "the Hf whose bonds the defect changes most, or one of several such, which is on or near a site of its own, 2.2 Å from the nearest part of the defect", "neighbours_in_r²SCAN": "8 O at 2.12 to 2.26 Å and 2 H at 2.22 Å", "Bader_charge_in_r²SCAN_e": 2.73, "against": "the line of Hf in the perfect crystal", "shift_eV": {"r²SCAN": 0.16, "HSE06": 0.16, "PBEsol": 0.14}, "agreement_between_methods": "The three methods agree on the sign. They span 0.02 eV, or 13% of their mean size.", "parts_in_r²SCAN_eV": {"initial_state": 0.21, "screening": -0.05}, "alignment_and_images_included_in_r²SCAN_eV": 0.02, "reference_sites_in_r²SCAN": [{"neighbours": "8 O at 2.12 to 2.26 Å", "Bader_charge_e": 2.74}]}, {"line": "O 1s", "atom": "O3", "which": "of the O at and around the defect, the one with the largest initial-state shift, which is on or near a site of its own, 1.9 Å from the nearest part of the defect", "neighbours_in_r²SCAN": "1 Si at 1.62 Å and 2 Hf at 2.21 to 2.28 Å", "Bader_charge_in_r²SCAN_e": -1.49, "against": "the line of O in the perfect crystal", "shift_eV": {"r²SCAN": -0.4, "HSE06": -0.38, "PBEsol": -0.37}, "agreement_between_methods": "The three methods agree on the sign. They span 0.03 eV, or 8% of their mean size.", "parts_in_r²SCAN_eV": {"initial_state": -0.34, "screening": -0.06}, "alignment_and_images_included_in_r²SCAN_eV": 0.02, "reference_sites_in_r²SCAN": [{"neighbours": "1 Si at 1.62 Å and 2 Hf at 2.12 to 2.26 Å", "Bader_charge_e": -1.48}]}, {"line": "O 1s", "atom": "O9", "which": "of the O at and around the defect, the one with the largest positive initial-state shift, which is on or near a site of its own, 2.2 Å from the nearest part of the defect", "neighbours_in_r²SCAN": "1 Si at 1.63 Å and 2 Hf at 2.14 to 2.24 Å", "Bader_charge_in_r²SCAN_e": -1.48, "against": "the line of O in the perfect crystal", "shift_eV": {"r²SCAN": 0.14, "HSE06": 0.15, "PBEsol": 0.13}, "agreement_between_methods": "The three methods agree on the sign. They span 0.02 eV, or 14% of their mean size.", "parts_in_r²SCAN_eV": {"initial_state": 0.18, "screening": -0.04}, "alignment_and_images_included_in_r²SCAN_eV": 0.02, "reference_sites_in_r²SCAN": [{"neighbours": "1 Si at 1.62 Å and 2 Hf at 2.12 to 2.26 Å", "Bader_charge_e": -1.48}]}], "structure_in_r²SCAN": {"shape": "One H lies between the sites, with 1 H at 0.73 Å, 4 O at 1.93 to 2.25 Å and 1 Hf at 2.22 Å. One H lies between the sites, with 1 H at 0.73 Å, 4 O at 1.93 to 2.25 Å and 1 Hf at 2.22 Å. Those two atoms are 0.73 Å apart.", "largest_force_eV_per_Å": 0.02, "triplet_above_the_closed_shell_at_this_structure_and_k_point_eV": 5.81, "nearest_and_most_shifted_atoms": {"columns": "atom, x, y and z (Å from the defect's middle), Bader charge (e), and initial-state shift (eV; Hf 4f, O 1s and Si 2p) from its own site in the perfect crystal, or for one of the defect's own atoms from its reference", "rows": ["H1 0.073 -0.075 -0.349 +0.00 –", "H2 -0.073 0.075 0.349 -0.01 –", "O3 -0.578 1.932 0.422 -1.49 -0.34", "O4 1.929 -0.579 -0.445 -1.49 -0.33", "O5 -1.813 -0.519 -1.077 -1.48 +0.00", "O6 -0.519 -1.819 1.055 -1.48 -0.01", "O7 1.518 0.336 1.871 -1.48 +0.18", "Hf8 1.550 1.547 -0.010 +2.73 +0.21", "O9 0.338 1.513 -1.892 -1.48 +0.18", "Si10 -1.757 -1.758 -0.011 +3.18 +0.05", "Si11 -1.764 1.652 1.485 +3.18 -0.09", "Si12 1.651 -1.765 -1.508 +3.18 -0.09", "O13 -1.683 0.373 2.499 -1.49 +0.01", "O14 0.372 -1.685 -2.522 -1.49 +0.01", "Hf15 1.606 -1.767 1.473 +2.73 +0.11", "Hf16 -1.765 1.606 -1.496 +2.73 +0.11"]}, "primitive_cell_Å": ["3.2906 3.2906 2.9854", "-3.2906 -3.2906 2.9854", "3.2906 -3.2906 -2.9854"], "supercell_matrix": [[3, 1, 1], [-1, 0, 2], [-2, -3, -2]], "nearest_image_Å": 13.7}, "run_times": ["r²SCAN relaxation in VASP, with core levels and a triplet's single point (182 atoms): 971 s on 16 vCPUs (AMD EPYC).", "r²SCAN relaxation of the perfect cell in VASP, with core levels (180 atoms): 632 s on 16 vCPUs (AMD EPYC).", "r²SCAN single point in VASP, and its Bader charges in critic2, 2 runs (180 to 182 atoms): 309 to 389 s each on 16 vCPUs (AMD EPYC, Intel Xeon).", "r²SCAN single points without a core hole and with each, in VASP, from a semilocal warm-up, 3 runs (180 to 182 atoms): 908 to 1,181 s each on 16 vCPUs (AMD EPYC, Intel Xeon).", "HSE06 single point without a core hole, in VASP, from a semilocal warm-up, 2 runs (180 to 182 atoms): 2,129 to 2,858 s each on 16 vCPUs (AMD EPYC, Intel Xeon).", "HSE06 single point with a core hole, in VASP, from a semilocal warm-up, 5 runs (180 to 182 atoms): 1,939 to 2,975 s each on 16 vCPUs (AMD EPYC, Intel Xeon).", "PBEsol single points without a core hole and with each, in VASP, from a semilocal warm-up, 3 runs (180 to 182 atoms): 298 to 1,147 s each on 16 vCPUs (AMD EPYC).", "PBEsol single point without a core hole, in VASP, from a semilocal warm-up (180 atoms): 259 s on 16 vCPUs (AMD EPYC)."]}